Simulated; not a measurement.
{"formula": "BaSi6ON8", "space_group": "Imm2", "property": "infrared spectrum", "method": {"name": "r²SCAN, from the harmonic vibrations at Γ and the Born charges", "program": "dft", "known_error": "In our tests of r²SCAN on 200 measured infrared and Raman lines of 41 crystals, half of the frequencies were within 1.6% and nine in ten within 7%, soft ones worst, but no intensity was compared with a measurement."}, "notes": ["By symmetry, the optical modes are 9A2, seen in Raman spectra alone; and 13A1 + 11B1 + 12B2, seen in both Raman and infrared spectra.", "Only a few kinds of bond are examined in naming a mode's motion, so it may also stretch others.", "The lines are at their harmonic, transverse frequencies. Stability away from Γ wasn't calculated. Intensities are areas, averaged over directions and for a mole of the formula as it's written. A relative one has the largest as 100, and is null where symmetry forbids the line. Brackets give the direction of the field that is absorbed. Only the main shares of the kinetic energy are given.", "The remaining notes are on the crystal's structure and ground state.", "The gap in r²SCAN is typically 20 to 30% too narrow, by our tests."], "caution": "Some of these results are doubtful; see the notes after them.", "structure": {"cell": {"a": 8.12, "b": 9.717, "c": 4.841}, "sites": [["Ba", "2a", 0, 0, 0], ["Si", "4d", 0, 0.339, 0.4615], ["Si", "8e", 0.1959, 0.3406, 0.9653], ["O", "2b", 0, 0.5, 0.379], ["N", "4c", 0.2282, 0, 0.4356], ["N", "4d", 0, 0.3121, 0.8111], ["N", "8e", 0.1747, 0.2776, 0.3037]], "relaxed_in": "r²SCAN", "starting_structure": "a calculated one from the Materials Project"}, "values": {"infrared_active_lines": 36, "strongest_line_cm-1": 853, "its_intensity_km_per_mol": 3960, "total_intensity_km_per_mol": 19411, "highest_polar_longitudinal_frequency_cm-1": 1238, "lines": [{"frequency_cm-1": 76, "symmetry": "B2 (∥ b)", "relative_intensity": 3, "raman_active": true, "kinetic_energy": "Ba 68%, Si 16%"}, {"frequency_cm-1": 77, "symmetry": "B1 (∥ a)", "relative_intensity": 3, "raman_active": true, "kinetic_energy": "Ba 67%, Si 17%"}, {"frequency_cm-1": 78, "symmetry": "A1 (∥ c)", "relative_intensity": 2, "raman_active": true, "kinetic_energy": "Ba 67%, Si 18%"}, {"frequency_cm-1": 192, "symmetry": "A1 (∥ c)", "relative_intensity": 0, "raman_active": true, "kinetic_energy": "N 56%, O 29%"}, {"frequency_cm-1": 247, "symmetry": "B1 (∥ a)", "relative_intensity": 0, "raman_active": true, "kinetic_energy": "O 63%, N 33%"}, {"frequency_cm-1": 266, "symmetry": "A1 (∥ c)", "relative_intensity": 3, "raman_active": true, "kinetic_energy": "N 89%"}, {"frequency_cm-1": 280, "symmetry": "A2", "relative_intensity": null, "raman_active": true, "kinetic_energy": "N 84%, Si 16%"}, {"frequency_cm-1": 290, "symmetry": "B1 (∥ a)", "relative_intensity": 0, "raman_active": true, "kinetic_energy": "N 84%"}, {"frequency_cm-1": 328, "symmetry": "B2 (∥ b)", "relative_intensity": 0, "raman_active": true, "kinetic_energy": "Si 70%, N 21%"}, {"frequency_cm-1": 336, "symmetry": "B2 (∥ b)", "relative_intensity": 0, "raman_active": true, "kinetic_energy": "Si 74%, N 26%"}, {"frequency_cm-1": 342, "symmetry": "A2", "relative_intensity": null, "raman_active": true, "kinetic_energy": "Si 76%, N 24%"}, {"frequency_cm-1": 349, "symmetry": "A1 (∥ c)", "relative_intensity": 4, "raman_active": true, "kinetic_energy": "O 42%, N 35%, Si 23%"}, {"frequency_cm-1": 356, "symmetry": "A2", "relative_intensity": null, "raman_active": true, "kinetic_energy": "Si 78%, N 22%"}, {"frequency_cm-1": 386, "symmetry": "B1 (∥ a)", "relative_intensity": 16, "raman_active": true, "kinetic_energy": "N 51%, Si 40%"}, {"frequency_cm-1": 397, "symmetry": "B2 (∥ b)", "relative_intensity": 0, "raman_active": true, "kinetic_energy": "N 88%"}, {"frequency_cm-1": 399, "symmetry": "A2", "relative_intensity": null, "raman_active": true, "kinetic_energy": "Si 74%, N 26%"}, {"frequency_cm-1": 433, "symmetry": "B1 (∥ a)", "relative_intensity": 3, "raman_active": true, "kinetic_energy": "N 69%, Si 17%"}, {"frequency_cm-1": 443, "symmetry": "A1 (∥ c)", "relative_intensity": 13, "raman_active": true, "kinetic_energy": "N 88%"}, {"frequency_cm-1": 460, "symmetry": "B2 (∥ b)", "relative_intensity": 20, "raman_active": true, "kinetic_energy": "N 51%, Si 49%"}, {"frequency_cm-1": 484, "symmetry": "A1 (∥ c)", "relative_intensity": 4, "raman_active": true, "kinetic_energy": "Si 57%, N 37%"}, {"frequency_cm-1": 495, "symmetry": "B1 (∥ a)", "relative_intensity": 0, "raman_active": true, "kinetic_energy": "Si 79%, N 20%"}, {"frequency_cm-1": 516, "symmetry": "A1 (∥ c)", "relative_intensity": 3, "raman_active": true, "kinetic_energy": "N 54%, Si 43%"}, {"frequency_cm-1": 529, "symmetry": "A2", "relative_intensity": null, "raman_active": true, "kinetic_energy": "Si 74%, N 26%"}, {"frequency_cm-1": 592, "symmetry": "B2 (∥ b)", "relative_intensity": 15, "raman_active": true, "kinetic_energy": "Si 60%, N 37%"}, {"frequency_cm-1": 638, "symmetry": "A1 (∥ c)", "relative_intensity": 3, "raman_active": true, "kinetic_energy": "Si 84%"}, {"frequency_cm-1": 640, "symmetry": "B1 (∥ a)", "relative_intensity": 2, "raman_active": true, "kinetic_energy": "Si 78%, N 20%"}, {"frequency_cm-1": 677, "symmetry": "B2 (∥ b)", "relative_intensity": 0, "raman_active": true, "kinetic_energy": "Si 93%"}, {"frequency_cm-1": 679, "symmetry": "B1 (∥ a)", "relative_intensity": 7, "raman_active": true, "kinetic_energy": "Si 57%, N 42%"}, {"frequency_cm-1": 689, "symmetry": "A1 (∥ c)", "relative_intensity": 1, "raman_active": true, "kinetic_energy": "Si 62%, N 34%"}, {"frequency_cm-1": 766, "symmetry": "A1 (∥ c)", "relative_intensity": 2, "raman_active": true, "kinetic_energy": "Si 80%, N 19%"}, {"frequency_cm-1": 832, "symmetry": "A2", "relative_intensity": null, "raman_active": true, "kinetic_energy": "N 79%, Si 21%", "motion": "stretches Si–N"}, {"frequency_cm-1": 850, "symmetry": "B1 (∥ a)", "relative_intensity": 99, "raman_active": true, "kinetic_energy": "N 76%, Si 24%", "motion": "stretches Si–N"}, {"frequency_cm-1": 853, "symmetry": "A1 (∥ c)", "relative_intensity": 100, "raman_active": true, "kinetic_energy": "N 73%, Si 27%", "motion": "stretches Si–N"}, {"frequency_cm-1": 860, "symmetry": "A2", "relative_intensity": null, "raman_active": true, "kinetic_energy": "N 79%, Si 21%", "motion": "stretches Si–N"}, {"frequency_cm-1": 875, "symmetry": "B2 (∥ b)", "relative_intensity": 17, "raman_active": true, "kinetic_energy": "N 72%, Si 28%", "motion": "stretches Si–N"}, {"frequency_cm-1": 913, "symmetry": "A1 (∥ c)", "relative_intensity": 24, "raman_active": true, "kinetic_energy": "N 77%, Si 23%", "motion": "stretches Si–N"}, {"frequency_cm-1": 924, "symmetry": "B1 (∥ a)", "relative_intensity": 13, "raman_active": true, "kinetic_energy": "N 84%, Si 16%", "motion": "stretches Si–N"}, {"frequency_cm-1": 927, "symmetry": "B2 (∥ b)", "relative_intensity": 0, "raman_active": true, "kinetic_energy": "N 96%", "motion": "stretches Si–N"}, {"frequency_cm-1": 972, "symmetry": "B2 (∥ b)", "relative_intensity": 64, "raman_active": true, "kinetic_energy": "N 68%, Si 21%", "motion": "stretches Si–N"}, {"frequency_cm-1": 973, "symmetry": "B1 (∥ a)", "relative_intensity": 12, "raman_active": true, "kinetic_energy": "N 81%, Si 19%", "motion": "stretches Si–N"}, {"frequency_cm-1": 979, "symmetry": "A2", "relative_intensity": null, "raman_active": true, "kinetic_energy": "N 80%, Si 20%", "motion": "stretches Si–N"}, {"frequency_cm-1": 998, "symmetry": "A1 (∥ c)", "relative_intensity": 0, "raman_active": true, "kinetic_energy": "N 87%", "motion": "stretches Si–N"}, {"frequency_cm-1": 1103, "symmetry": "B2 (∥ b)", "relative_intensity": 32, "raman_active": true, "kinetic_energy": "N 74%, Si 17%", "motion": "stretches Si–N"}, {"frequency_cm-1": 1146, "symmetry": "A2", "relative_intensity": null, "raman_active": true, "kinetic_energy": "N 81%, Si 19%", "motion": "stretches Si–N"}, {"frequency_cm-1": 1157, "symmetry": "B2 (∥ b)", "relative_intensity": 22, "raman_active": true, "kinetic_energy": "O 61%, N 22%, Si 17%", "motion": "stretches Si–O"}]}, "ground_state": {"method": "r²SCAN", "program": "dft", "energy_above_hull_meV_per_atom": 0, "magnetic_order": "none"}, "notes_on_the_results": {"notes": ["The second strongest line, at 850 cm⁻¹, is 99% as strong as the strongest, so a small error could make them change places.", "The Born charges, as means over directions and each element's atoms, are 2.78 for Ba, 3.29 for Si, −2.19 for O and −2.54 for N. A line's dipole needn't follow from the mean Born charges, since their principal values run from −3.45 to −1.43 for O and from −3.55 to −1.74 for N."]}, "run_times": {"this_property": ["r²SCAN DFPT Γ-point phonons, permittivity and Born charges with their ground state (16 atoms, 45 k-points, further k-points of its own for the field's response): 31 s on 16 vCPUs (AMD EPYC)."]}}